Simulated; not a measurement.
{"formula": "Be2SeS", "space_group": "I-42d", "property": "point defect", "of": {"defect": "P on S's site"}, "method": {"name": "HSE06 supercell at one k-point, with the atoms held where r²SCAN left them after a search in PBEsol, and corrected for its size", "program": "VASP 6.6.1, with our DFT code for the band gap and the permittivities, and pydefect 0.10.1 for the correction", "known_error": "Only two deep acceptors' levels were checked, which were 0.06 and 0.13 eV deeper than measured; it binds localised holes less deeply than our study in r²SCAN, by up to 2 eV in the widest gaps."}, "notes": ["Only the nearest neighbours are listed, so longer bonds may be left out.", "The remaining notes are on the crystal's structure and ground state.", "The gap in r²SCAN is typically 20 to 30% too narrow, by our tests."], "caution": "Some of these results are doubtful; see the notes after them.", "values": {"host_band_gap_eV": 3.7, "stable_charges": [1, 0, -1], "transition_levels": [{"charges": "+1/0", "above_valence_band_eV": 0.17, "below_conduction_band_eV": 3.53}, {"charges": "0/-1", "above_valence_band_eV": 0.97, "below_conduction_band_eV": 2.73}]}, "structure": {"cell": {"a": 5.015, "c": 10.022}, "sites": [["Be", "8d", 0.268, 0.25, 0.125], ["Se", "4a", 0, 0, 0], ["S", "4b", 0, 0, 0.5]], "relaxed_in": "r²SCAN", "starting_structure": "a calculated one from the Alexandria database"}, "ground_state": {"method": "r²SCAN", "program": "our DFT code", "energy_above_hull_meV_per_atom": 10, "magnetic_order": "none"}, "notes_on_the_results": {"notes": ["Charges from +3 to −1 were calculated, in a supercell of 64 atoms whose images lie 10.0 Å apart. There, at one mean-value k-point, away from Γ, VASP relaxed 17 defect structures with PBEsol, and then, with r²SCAN, the best at each charge that the defect held. A relaxation stops, often at its first step in the second functional, once it is predicted to gain under 4 meV more in the first or 8 meV in the second, and that gain is counted. One that runs out of steps may have up to 50 meV left. The size correction (after Kumagai and Oba) uses a static permittivity of 7.3.", "VASP then ran HSE06 on five of the defect's structures and on the perfect cell, with the atoms held. Those are the states that were stable in r²SCAN or might become so, and the hybrid hasn't tested any other charge. The valence-band top is the perfect cell's highest level, moved by r²SCAN's step from its k-point to the true top, and the gap of 3.7 eV is HSE06's by our DFT code.", "As the Fermi level rises through the gap, the defect's charge goes from +1 to 0, then −1. (+1/0) lies 0.17 eV above the valence-band top and 3.53 eV below the conduction-band bottom. (0/−1) lies 0.97 eV above the valence-band top and 2.73 eV below the conduction-band bottom.", "Counting from the valence-band top, the study from r²SCAN's energies, in the same gap, has (+1/0) unsettled at 0.16 eV; (0/−1) at 1.20 eV. That study's energy at a charge of 0 isn't plain r²SCAN's, whose self-interaction tends to spread a carrier. The trapped hole's energy is taken from its orbital, as calculated in the same structure without that carrier.", "At a charge of −1, it has 4 Be at 2.09 Å, where S had 4 Be at 2.12 Å. At a charge of 0, with one unpaired electron and 38% of the atoms' spin on one P, it has 4 Be at 2.11 to 2.28 Å, where S had 4 Be at 2.12 Å. At a charge of +1, it has 3 Be at 2.10 to 2.13 Å, where S had 4 Be at 2.12 Å (of which 1 Be is now 2.71 Å away), and lies 0.3 Å off the site.", "With self-interaction taken out, the study in r²SCAN traps a hole 1.20 eV from the valence-band top, at a charge of 0. Methods can differ by half an eV or more on such a carrier, even on one structure.", "HSE06 often makes so wide a gap too narrow, by a few tenths of an eV or, in the widest, by over 2 eV, so levels may lie further from one edge or both than is given, and one just inside the true gap may be missed."]}, "run_times": {"this_property": ["Our DFT code, r²SCAN single point (8 atoms, 75 k-points): 5 s on 4 vCPUs (Intel Xeon).", "Our DFT code, HSE06 single point with band energies (8 atoms, 75 k-points, bands at 1 k-point): 10 s on 16 vCPUs (AMD EPYC).", "Our DFT code, r²SCAN single point with band energies (8 atoms, 147 k-points, bands at 4 k-points): 6 s on 4 vCPUs (Intel Xeon).", "Our DFT code, r²SCAN DFPT Γ-point phonons, permittivity and Born charges with their ground state (8 atoms, 75 k-points, further k-points of its own for the field's response): 25 s on 4 vCPUs (AMD EPYC).", "pydefect, finite-size charge corrections, 30 runs: 2 to 4 s each on 4 vCPUs, summing to 73 s.", "Its runs, timed or not, include those on the perfect crystal, and the semilocal search for the defect's structures."]}}